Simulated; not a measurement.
{"series": "The resistivity of foreign atoms on the Pd site of Pd2Al3", "what_changes": "the foreign element", "about": "These values are gathered from the members' own records, and the series may have further members that aren't given here. A pair of members is compared in the methods that have both. The methods disagree on it if two put it in opposite orders, each by more than any stated margin, and it's otherwise too close to tell if one is within that margin. Signs are counted likewise. A percentage is null where the mean size is within the margin. Agreement between methods doesn't show that they're right.", "quantities": [{"quantity": "the added resistivity in the dilute limit, in µΩ·cm per at.%, as a mean over directions", "methods_and_checks": ["The cold residual resistivity of a lone relaxed defect, by plane-wave PAW DFT, with no spin–orbit coupling. This method passed its lab check on elemental metals. The main method differed from the measured residual resistivities of 67 solutes and vacancies, in 12 elemental metals, by 30% on average, where our limit for passing is 35%. The 6 vacancies were off by a factor of 1.6 on average (5 too high), and the 12 solutes in cobalt by a factor of 1.6 on average (11 too low). The worst was a magnetic solute, too low by a factor of 4.9 in r²SCAN, but within a quarter in three other functionals. The main method differed from 6 less certain values, among them Ru's only two, by a factor of 2.3 on average. We found no measurement for Rh, Ir or a compound."], "members": [{"member": "C bound to a vacancy on the Pd site", "r²SCAN": 34.9, "PBEsol": 34.2, "RPBE": 33.6, "LAK": 35.1}, {"member": "N bound to a vacancy on the Pd site", "r²SCAN": 26.8, "PBEsol": 26.4, "RPBE": 26.1, "LAK": 26.9}, {"member": "O bound to a vacancy on the Pd site", "r²SCAN": 21.6, "PBEsol": 21.4, "RPBE": 21.2, "LAK": 21.6}, {"member": "Cl bound to a vacancy on the Pd site", "r²SCAN": 26.3, "PBEsol": 26.4, "RPBE": 25.9, "LAK": 25.9}], "agreement": {"margin": 0.1, "all methods": {"on_each_member's_sign": {"agree": 4, "disagree": 0}, "on_each_pair's_order": {"agree": 5, "disagree": 0, "too_close_to_tell": 1}}, "PBEsol against r²SCAN": {"on_each_member's_sign": {"agree": 4, "disagree": 0}, "on_each_pair's_order": {"agree": 5, "disagree": 0, "too_close_to_tell": 1}, "mean_difference": -0.3, "mean_absolute_difference_as_percent_of_the_mean_size": 1.3, "mean_absolute_difference_in_changes_between_members_as_percent_of_their_mean_size": 6.4}, "RPBE against r²SCAN": {"on_each_member's_sign": {"agree": 4, "disagree": 0}, "on_each_pair's_order": {"agree": 6, "disagree": 0}, "mean_difference": -0.7, "mean_absolute_difference_as_percent_of_the_mean_size": 2.6, "mean_absolute_difference_in_changes_between_members_as_percent_of_their_mean_size": 7.4}, "LAK against r²SCAN": {"on_each_member's_sign": {"agree": 4, "disagree": 0}, "on_each_pair's_order": {"agree": 6, "disagree": 0}, "mean_difference": -0.025, "mean_absolute_difference_as_percent_of_the_mean_size": 0.6, "mean_absolute_difference_in_changes_between_members_as_percent_of_their_mean_size": 4.7}}}]}